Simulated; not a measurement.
{"formula": "VNi15Al4", "space_group": "P4/mmm", "property": "magnetocrystalline anisotropy and orbital moments", "method": {"name": "r²SCAN with spin–orbit coupling, in the projected form, by second variation, summed by tetrahedra, without the spins' canting", "program": "dft", "known_error": "On 20 ferromagnetic metals in our tests, given their measured structures and orders, it had the measured easy direction for 16 and the anisotropy constant within a factor of two for 10, but another order can reverse its sign. r²SCAN has no unique form for spins that can tilt. On 60 random magnets with small cells, in the DFT code but with smearing, older PAW data and coarser k-meshes, the spin–orbit part in its multicollinear form, which we trust less, differed from the projected form's by a median of 21%, and had the other sign for 6."}, "notes": ["These values belong to the calculated collinear order, which may well not be the real one, and another order would have others.", "The anisotropy is for 0 K, and includes the dipolar energy. We haven't tested the orbital moments against measurements.", "An element's sites are numbered as they come in the structure.", "The remaining notes are on the crystal's structure and ground state.", "r²SCAN can give a metal moments that are too large, or that the real one lacks, and can choose the wrong order."], "caution": "The crystal's structure or ground state is in some doubt; see the notes after the results.", "structure": {"cell": {"a": 3.526, "c": 17.57}, "sites": [["V", "1a", 0, 0, 0], ["Ni", "1c", 0.5, 0.5, 0], ["Ni", "2e", 0, 0.5, 0.5], ["Ni", "2h", 0.5, 0.5, 0.1988], ["Ni", "2h", 0.5, 0.5, 0.3994], ["Ni", "4i", 0, 0.5, 0.0976], ["Ni", "4i", 0, 0.5, 0.2996], ["Al", "2g", 0, 0, 0.2006], ["Al", "2g", 0, 0, 0.3998]], "relaxed_in": "r²SCAN", "starting_structure": "a calculated one from the Materials Project"}, "values": {"anisotropy_constant_MJ_per_m3": 0.072, "anisotropy_energy_meV_per_magnetic_atom": 0.012, "easy_axis": "c", "direction_is_clear_of_the_k_point_error": true, "spin_magnetisation_T": 0.15, "orbital_moments_μB": {"spins along c": {"Ni2": 0.023, "Ni3": 0.009, "Ni4": 0.019, "Ni5": 0.004, "Ni6": 0.019}, "spins along a": {"Ni2": 0.021, "Ni3": 0.013, "Ni4": 0.023, "Ni5": 0.003, "Ni6": 0.018}}}, "ground_state": {"method": "r²SCAN", "program": "dft", "energy_above_hull_meV_per_atom": 0, "magnetic_order": "ferromagnetic", "kind_of_order_is_decided_in_this_method": false}, "notes_on_the_results": {"notes": ["Spin–orbit coupling is added to the collinear state by second variation. In r²SCAN the spin moments within atomic spheres are V −0.14, Ni2 0.39, Ni3 0.19, Ni4 0.39, Ni5 0.06, Ni6 0.32, Al2 −0.03 μB.", "The easy axis is c. Spins at right angles to it, along a, cost 0.0123 meV per magnetic atom more, so K = 0.072 MJ/m³, to within about 0.015 from the k-points and how they are summed.", "In meV per magnetic atom, the energy along a less that along c is made of +0.0078 from spin–orbit coupling in second variation with smearing, +0.0052 from removing the smearing and −0.0007 from the dipolar fields between the atoms (without a sample's shape). Half the change in each element's spin–orbit energy is V +0.0000, Ni +0.0078, Al −0.0001. That splits what two elements cause together equally between them, and would add up to the first part if second order were exact. The shares leave out what removing the smearing adds, so they are at best a rough guide to which element causes the anisotropy.", "Orbital moments are means over a site's atoms, projected on orthogonalised (Löwdin) atomic orbitals, in second variation, and positive where parallel to the atom's spin.", "The anisotropy field 2|K|/M would be 1.24 T and the hardness 2.05, but no field, magnetic hardness or energy product is given as a value where μ₀M is under 0.2 T.", "The dipolar part is summed over the spin density of the run without spin–orbit coupling. It leaves out each atom's field on itself, taking an atom to be all the points that lie nearest to it.", "In its projected form, r²SCAN sees the spin density only along the direction that is being tested, so a tilt of the spins away from that direction has no exchange field. Symmetry lets the spins cant when they lie along some of these directions. The projected form leaves out the energy of that canting, which can exceed the whole anisotropy, and reverse its sign.", "The finest k-mesh has 2,904 points. The directions' energies are summed on it by tetrahedra, which have no smearing but converge more slowly with the k-mesh. The density, the spin and orbital moments and the elements' shares have a Gaussian smearing of 0.1 eV. The PAW data and the cutoff, of 528 eV, are the defaults of the DFT code.", "The remaining notes are on the crystal's structure and ground state.", "The magnetic order is undecided, since the lowest states are too close to rank with confidence."]}, "run_times": {"this_property": ["r²SCAN single point (20 atoms, 363 k-points, spin-polarised): 70 s on 8 vCPUs (Intel Xeon).", "NumPy and SciPy, dipolar sum over the spin density: 15 s on 8 vCPUs (Intel Xeon).", "r²SCAN single point with force-theorem magnetic anisotropy, continued from the converged state (20 atoms, 363 k-points, 2,904-point k-mesh for the non-self-consistent bands, spin-polarised): 15 min on 8 vCPUs (Intel Xeon).", "Together these used 2.2 vCPU-hours."]}}